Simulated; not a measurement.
{"formula": "Mn6Co5Ir", "space_group": "Immm", "property": "plasma frequency and Fermi velocity", "method": {"name": "r²SCAN", "program": "The DFT code and BoltzTraP2 26.3.1", "known_error": "In our tests on 28 metals, its plasma frequencies missed the measured ones by 13% in the median and were mostly too high, most of all in the magnets Fe and FeSn, at 1.7 and 2.6 times the measured."}, "notes": ["BoltzTraP2 interpolated the bands from 14700 irreducible k-points. The sums over the Fermi surface are at 300 K, without spin–orbit coupling. The plasma frequency is Drude's, unscreened. All electrons are taken to have one mean free path λ, which isn't calculated. Correlations that make electrons heavier are left out.", "These are the figures of the magnetic order that is given, and can change much with that order.", "The remaining notes are on the crystal's structure and ground state.", "r²SCAN puts the magnetic metals Cr, Fe and Co too low in energy beside many of their compounds, so one that has been made can seem unstable, most of all where that element is among its competing phases.", "r²SCAN can give a metal moments that are too large, or that the real one lacks, and can choose the wrong order.", "r²SCAN's large moments on Mn made several metals' volumes over 5% too large in our tests."], "structure": {"cell": {"a": 4.073, "b": 5.76, "c": 12.207}, "sites": [["Mn", "4g", 0, 0.2391, 0], ["Mn", "8l", 0, 0.255, 0.3295], ["Co", "2b", 0, 0.5, 0.5], ["Co", "4i", 0, 0, 0.1673], ["Co", "4j", 0.5, 0, 0.3349], ["Ir", "2c", 0.5, 0.5, 0]], "relaxed_in": "r²SCAN", "starting_structure": "a calculated one from the Alexandria database"}, "values": {"plasma_frequency_eV": 3.72, "rms_fermi_velocity_1e5_m_per_s": 3.0, "resistivity_times_mean_free_path_1e-16_ohm_m2": 11.9, "lowest_plasma_frequency_eV": 3.62, "highest_plasma_frequency_eV": 3.83, "resistivity_times_mean_free_path_along_best_axis_1e-16_ohm_m2": 11.4, "resistivity_times_mean_free_path_along_worst_axis_1e-16_ohm_m2": 12.3, "spin_polarisation_of_current_percent": 68}, "ground_state": {"method": "r²SCAN", "program": "dft", "energy_above_hull_meV_per_atom": 64, "magnetic_order": "ferromagnetic"}, "notes_on_the_results": {"notes": ["The plasma frequency is 3.83 eV along c, 3.71 along b and 3.62 along a, with a root mean square of 3.72.", "The resistivity times λ is 11.4 × 10⁻¹⁶ Ω m² along c, 11.8 along b and 12.3 along a, with a harmonic mean of 11.9.", "The mean plasma frequency is 3.41 eV for the majority spin and 1.48 eV for the minority spin, which add in squares. In these sums the two spins have 0.64 and 0.06 states per eV and atom, with root-mean-square velocities of 2.88 and 3.96 × 10⁵ m/s. With one relaxation time, the current's spin polarisation is 68%, in favour of the majority spin."]}, "run_times": {"this_property": ["r²SCAN single point with band energies, 75 runs (12 atoms, 576 k-points, spin-polarised): from 23 s (bands at 98 k-points) to 65 s (bands at 320 k-points) on 16 vCPUs, summing to 41 min.", "BoltzTraP2, band interpolation and Boltzmann transport, 4 runs (12 atoms, 19 bands): from 8 s (98 irreducible k-points) to 20 s (1,734 irreducible k-points) on 4 vCPUs (AMD EPYC), summing to 45 s.", "BoltzTraP2, band interpolation and Boltzmann transport, 2 runs (12 atoms): 2.0 min (19 bands, 5,117 irreducible k-points) and 14 min (20 bands, 14,700 irreducible k-points) on 32 vCPUs.", "Together these used 20 vCPU-hours."]}}